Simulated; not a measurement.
{"property": "migration barrier, by several methods", "host": "HfSiO4", "host_structure": "zircon-type", "defect": "interstitial Ag", "charge": 1, "unpaired_electrons": 0, "definition": "The highest point of the lowest path that was found on which the guest can travel without end in at least one direction, counted from the defect's lowest form (a form is a relaxed local minimum), at a fixed charge and spin. As for diffusion in equilibrium, the path needn't pass through that form, though a guest that starts there has to get out of it first. The guest may take a host atom's site while that atom stays beside it (within 3.3 Å for the lowest form, unless the path has a lower one, and about 4.7 Å on the way, or 0.3 Å more in the larger cell). It leaves out the energy to form the defect, and any trapping at others. That path is r²SCAN's, for travel along [0 0 1]. A rough first look in r²SCAN tried the charges +2, +1 and 0. This one was taken as the lowest of those over part of the gap. It needn't be the stable one at a given Fermi level.", "in_every_method": "The structures are r²SCAN's, in fixed supercells on the host's r²SCAN lattice, and the other methods' values are at those. A method shares the doubts of those that it builds on. There is no zero-point, thermal or spin–orbit term, and the two functionals have no added dispersion term. The values are for supercells with no spin polarisation, and a state with opposite moments on two parts of the defect can be lower. A charged cell has a uniform background, and no correction, which would nearly cancel in a barrier.", "check_against_measurements": "The only measured barriers of interstitials in oxides were of H, Li and He in TiO₂, SnO₂ and In₂O₃. The methods agreed far better with each other than with those. The search can miss a lower form or path, which no later method would mend, and a measured barrier can include trapping or be along a harder direction.", "methods": [{"method": "r²SCAN", "program": "dft", "how": "Plane-wave PAW DFT, on the host's r²SCAN lattice, with the supercell fixed and all atoms free. Forms were relaxed from many starts and joined by climbing-image elastic bands, in r²SCAN at 420 eV, in 96 sites with one mean-value k-point. The search then went on from its low forms and hops in 324 sites with the Γ point. In all it took 57 relaxations and 25 bands in r²SCAN. r²SCAN's barrier is from single points on the deciding structures, at 520 eV with one mean-value k-point. Those runs were made earlier, and aren't among the times below.", "known_error": "It missed 5 measured barriers in oxides by 0.42 eV on average (at worst 1.16 too low).", "barrier_eV": 0.03}, {"method": "HSE06", "program": "dft", "how": "r²SCAN's value, plus the change from r²SCAN to HSE06 in self-consistent single points, in 96 sites at 520 eV with one mean-value k-point.", "known_error": "It missed 5 measured barriers in oxides by 0.44 eV on average (at worst 1.17 too low).", "barrier_eV": 0.03}, {"method": "RPA+ on r²SCAN's orbitals", "program": "dft", "how": "r²SCAN's value, plus the change from r²SCAN to exact exchange with random-phase correlation and a local short-range correction, evaluated once on r²SCAN's orbitals. That is for the whole cell of 96 sites at 500 eV, without the cores' correlation, at the one k-point (½, ½, 0).", "known_error": "It missed 5 measured barriers in oxides by 0.47 eV on average (at worst 1.16 too low). Another k-point moved its change by up to 0.24 eV in a test with a small gap, and by 0.03 or less in four others.", "barrier_eV": 0.03, "each_run_with_its_scf": ["35.8 minutes on 32 vCPUs, with 26 GiB", "37.3 minutes on 32 vCPUs, with 26 GiB"]}, {"method": "RPA+ on HSE06's orbitals", "program": "dft", "how": "HSE06's value, plus the change from HSE06 to exact exchange with random-phase correlation and a local short-range correction, evaluated once on HSE06's orbitals. That is for the whole cell of 96 sites at 500 eV, without the cores' correlation, at the one k-point (½, ½, 0).", "known_error": "It missed 5 measured barriers in oxides by 0.47 eV on average (at worst 1.16 too low). Other k-points moved its change by up to 0.05 eV in five hops in Si and Ge.", "barrier_eV": 0.03, "each_run_with_its_scf": ["43.0 minutes on 32 vCPUs, with 40 GiB", "41.7 minutes on 32 vCPUs, with 40 GiB"]}, {"method": "CCSD(T) embedded in RPA+", "program": "dft", "how": "The value in RPA+ on HSE06's orbitals, plus the change when coupled cluster with singles, doubles and perturbative triples replaces it for 58 electrons on and around 1 Ag and 5 O, in the same cell and at the same k-point. It keeps about 8 to 11 virtual natural orbitals for each occupied one, with an MP2 correction for more. The rest of the crystal stays in RPA+.", "known_error": "It missed 5 measured barriers in oxides by 0.46 eV on average (at worst 1.13 too low). A larger region or more virtual orbitals moved it by up to 0.03 eV in five simple closed-shell hops.", "barrier_eV": 0.04, "each_run_with_its_scf_and_rpa": ["78.4 minutes on 32 vCPUs, with 40 GiB", "76.5 minutes on 32 vCPUs, with 40 GiB"]}], "warnings_in_those_runs": {"correlation_precision": "With these settings, the correlated method runs partly below double precision."}, "structures": {"about": "r²SCAN's places in the smaller cell, in Å, of the atoms near the change, at the minimum and then at the saddle, where like atoms are paired by nearness. The saddle needn't lie beside the minimum, so the arrows needn't show a single hop, and an atom's periodic image may be nearer to the guest than the place that is shown. A star marks CCSD(T)'s region.", "unit_cell_ang": [[6.582, 0.0, 0.0], [0.0, 6.582, 0.0], [0.0, 0.0, 5.971]], "supercell_ang": [[-6.582, 6.582, 5.971], [6.582, -6.582, 5.971], [6.582, 6.582, -5.971]], "atoms": ["Ag* 0.00 0.00 0.00 → 0.06 -0.04 0.74", "O* 2.05 -0.36 0.47 → 2.11 -0.45 0.44", "O* -1.85 -0.48 1.06 → -1.98 -0.45 1.03", "O* -0.36 2.05 -0.48 → -0.36 1.87 -0.44", "O* -0.47 -1.85 -1.07 → -0.43 -1.64 -1.05", "O* 0.50 1.72 1.87 → 0.49 1.87 1.92", "O 0.49 -1.54 2.48 → 0.56 -1.64 2.53", "Si -1.76 -1.76 -0.01 → -1.73 -1.70 -0.03", "Si 1.79 -1.61 1.50 → 1.86 -1.70 1.51", "O 1.72 0.49 -1.89 → 1.69 0.50 -1.86", "Hf 1.86 1.86 -0.01 → 1.83 1.84 -0.04", "Hf -1.64 1.79 1.52 → -1.70 1.84 1.52", "Si -1.60 1.79 -1.52 → -1.59 1.75 -1.50", "Hf 1.79 -1.64 -1.54 → 1.75 -1.61 -1.52", "O -1.53 0.49 -2.50 → -1.58 0.49 -2.53", "O -1.57 0.50 3.36 → -1.56 0.50 3.34", "Hf -1.60 -1.60 2.99 → -1.62 -1.61 3.00", "O 1.73 -2.79 0.39 → 1.74 -2.84 0.39", "O -1.68 -2.88 1.12 → -1.61 -2.84 1.09"]}, "run_times": ["r²SCAN single point, in the DFT code, 2 runs (97 atoms): 12 to 14 s each on 16 vCPUs (AMD EPYC).", "HSE06 single point, in the DFT code, 2 runs (97 atoms): 61 to 69 s each on 16 vCPUs (AMD EPYC).", "RPA+ single point on r²SCAN's orbitals, in the DFT code, 2 runs (97 atoms): 2,151 to 2,238 s each on 32 vCPUs (AMD EPYC).", "RPA+ single point on HSE06's orbitals, in the DFT code, 2 runs (97 atoms): 2,505 to 2,584 s each on 32 vCPUs (AMD EPYC).", "CCSD(T) within RPA+ single point on HSE06's orbitals, in the DFT code, 2 runs (97 atoms): 4,592 to 4,705 s each on 32 vCPUs (AMD EPYC)."]}